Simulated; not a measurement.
{"formula": "Na5CoO2S", "space_group": "P4/mmm", "property": "relaxed structure and formation energy", "method": {"name": "r²SCAN", "program": "dft", "known_error": "On compounds other than oxides and halides in our tests, it missed measured formation enthalpies by 0.06 eV per atom and volumes by 1.6% on average. Its competing phases and elements may have used any of our builds. Put on one zero, their energies agreed within 0.13 meV per atom in nine of ten, but about one magnetic run in fifty ended in another state."}, "notes": ["A learned potential took the relaxation's first steps, and DFT finished it. No distortion of lower symmetry was looked for, except any that an order of spins or orbitals brings, so the crystal may be unstable against one.", "The hull is built from a list of measured and predicted phases of these elements, in the same method. Most of those were relaxed by a learned potential and then loosely by DFT, which in a few left the potential's cell as it was.", "In our tests the cohesive energies of 22 transition metals missed by 0.4 eV per atom on average, and a compound carries its elements' errors in proportion.", "A label such as Na1 counts that element's sites, in the structure's order.", "Our list of phases has no other structure of this formula, so none was compared.", "Its gap is called direct or indirect in the zone of the magnetic cell, which is twice as large as the crystal's primitive cell and folds its bands.", "r²SCAN can choose the wrong magnetic order, or give one to a crystal that really has none."], "caution": "Some of these results are doubtful; see the notes after them.", "values": {"formation_energy_eV_per_atom": -1.267, "energy_above_hull_meV_per_atom": 0, "cohesive_energy_eV_per_atom": 3.35, "band_gap_eV": 1.53, "gap_is_direct": true, "least_direct_gap_eV": 1.53, "density_g_per_cm3": 2.38, "volume_Å3_per_atom": 18.46, "magnetic_order": "antiferromagnetic", "kind_of_order_is_decided_in_this_method": true, "net_moment_μB_per_formula_unit": 0.0, "dimensions_of_bonding": 3, "is_polar": false, "nearest_neighbours_Å": {"Co–O": 1.76, "Na–O": 2.25, "Na–S": 3.01}, "neighbours": {"Na1": "2 O at 2.25 Å (180° apart), 8 Na at 3.01 Å and 4 S at 3.22 Å [NaO₂S₄ octahedron, uneven bonds]", "Na2": "2 O at 2.29 Å (166° apart), 2 Na at 3.01 Å and 2 S at 3.01 Å [NaO₂S₂, with angles of 95, 98 and 166°]", "Co": "2 O at 1.76 Å (180° apart)", "O": "1 Co at 1.76 Å and 5 Na (1 at 2.25 and 4 at 2.29 Å) [OCoNa₅ octahedron, angles 83 to 97°]", "S": "12 Na (8 at 3.01 and 4 at 3.22 Å) [SNa₁₂ cuboctahedron]"}, "shortest_distances_of_other_pairs_Å": {"Na–Co": 3.06}, "lowest_mixture_of_other_formulas": [{"formula": "Na4CoO3", "space_group": "Cc", "share_of_atoms": 0.444, "formation_energy_eV_per_atom": -1.387}, {"formula": "Na2S", "space_group": "Fm-3m", "share_of_atoms": 0.333, "formation_energy_eV_per_atom": -1.274, "structure_is_from": "the Materials Project"}, {"formula": "Na2O", "space_group": "Fm-3m", "share_of_atoms": 0.167, "formation_energy_eV_per_atom": -1.356, "structure_is_from": "the Materials Project"}, {"formula": "Co", "share_of_atoms": 0.056}], "energy_above_that_mixture_meV_per_atom": 0}, "measured": ["Measured at an unlisted temperature: a = 4.598 Å and c = 8.056 Å (Amann and Möller, Zeitschrift für anorganische und allgemeine Chemie 629, 1643, 2003; COD 1534561). The relaxed volume is 2.4% smaller. In the measured cell, the relaxed fractional coordinates put every atom within 0.01 Å of its measured place.", "Measured: volume 18.92 Å³/atom (diffraction)."], "structure": {"cell": {"a": 4.552, "c": 8.019}, "sites": [["Na", "1a", 0, 0, 0], ["Na", "4i", 0, 0.5, 0.2451], ["Co", "1b", 0, 0, 0.5], ["O", "2g", 0, 0, 0.2808], ["S", "1c", 0.5, 0.5, 0]], "relaxed_in": "r²SCAN", "before_relaxation": {"source": "a measured one from the Crystallography Open Database", "space_group": "P4/mmm", "cell": {"a": 4.598, "c": 8.056}, "sites": [["Na", "1a", 0, 0, 0], ["Na", "4i", 0, 0.5, 0.2442], ["Co", "1b", 0, 0, 0.5], ["O", "2g", 0, 0, 0.2813], ["S", "1c", 0.5, 0.5, 0]]}}, "notes_on_the_results": {"notes": ["Through its 2 O and 4 S, Na1 shares faces with 8 Na, edges with 4 Na, and corners with 20 Na (Na–S–Na 122 to 180°). Through its 2 O and 2 S, Na2 shares faces with 2 Na, edges with 5 Na, and corners with 14 Na (Na–S/O–Na 98 to 180°). That count leaves out Co.", "The formation energy is relative to bcc Na, ferromagnetic fcc Co (lower in r²SCAN than its usual form), O₂ molecules and orthorhombic S₈.", "The relaxed crystal is itself among the listed phases, one from the Materials Project, and the Materials Project or the COD lists a sample in its space group.", "In its magnetic order, a distortion shifts atoms by up to 0.02 Å, which is averaged out in the structure that is given.", "Without a U, the gap in r²SCAN of a compound with moments on an open d shell can be several times too narrow.", "The search for the ground state also went on from the structure and moments of another calculation of this crystal, which had ended lower than its usual starts, and whose times aren't counted here."]}, "run_times": {"relaxation_and_ground_state": ["r²SCAN single point, 13 runs: from 7 s (9 atoms, 75 k-points, light settings) to 1.9 min (18 atoms, 120 k-points, spin-polarised) on 4 vCPUs, summing to 4.1 min.", "r²SCAN single point (18 atoms, 128 k-points, spin-polarised): 8 s on 16 vCPUs (AMD EPYC).", "r²SCAN relaxation, 3 runs (spin-polarised): from 15 s (9 atoms, 75 k-points, 5 steps) to 3.0 min (18 atoms, 36 k-points, 7 steps) on 4 vCPUs, summing to 5.5 min.", "r²SCAN relaxation, 2 runs (18 atoms, 120 k-points, spin-polarised, 2 steps): 29 to 54 s each on 16 vCPUs (Intel Xeon).", "r²SCAN single point with band energies (18 atoms, 120 k-points, bands at 149 k-points, spin-polarised): 63 s on 16 vCPUs (Intel Xeon).", "r²SCAN single point with band energies, 2 runs (18 atoms, 120 k-points, spin-polarised): 2.1 min (bands at 46 k-points) and 2.9 min (bands at 23 k-points) on 4 vCPUs (Intel Xeon).", "Together these used 1.7 vCPU-hours."]}}